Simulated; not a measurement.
{"title": "H* + H* → H₂(g), at the two atoms of one dimer (Ge–H and Ge–H) on otherwise Cl-covered Si(001)-2×1", "sort": "recombinative desorption", "process": "epitaxy on Si from the vapour, or its doping, pretreatment or contamination", "equation": "H* + H* → H₂(g)", "surface": "Cl-covered Si(001)-2×1: rows of dimers, eight to a cell. Each dangling bond bears Cl, except at the reacting site. The site is the two atoms of one dimer (Ge and Ge), which each bear H. In the equation, * marks a group on the surface.", "series": [{"series": "recombinative desorption, as the cover of the other sites changes (reaction: H* + H* → H₂(g); crystal: Si; face: (001)-2×1; at the two atoms of one dimer (Ge–H and Ge–H))", "what_changes": "the cover of the other sites", "here": "Cl"}, {"series": "recombinative desorption, as the site's atoms change (reaction: H* + H* → H₂(g); crystal: Si; face: (001)-2×1; cover of the other sites: Cl; site: the two atoms of one dimer)", "what_changes": "the site's atoms", "here": "at the two atoms of one dimer (Ge–H and Ge–H)"}, {"series": "recombinative desorption, as the reaction changes (crystal: Si; face: (001)-2×1; cover of the other sites: Cl; site: the two atoms of one dimer; site's atoms: Ge and Ge)", "what_changes": "the reaction", "here": "H* + H* → H₂(g), at the two atoms of one dimer (Ge–H and Ge–H)"}, {"series": "recombinative desorption, as the face changes (reaction: H* + H* → H₂(g); crystal: Si; cover of the other sites: Cl; site's atoms: Ge and Ge)", "what_changes": "the face", "here": "(001)-2×1, at the two atoms of one dimer (Ge–H and Ge–H)"}], "method": {"slab": "The slab has 7 atomic layers, and was built at the bulk's r²SCAN+rVV10 lattice constants. Its lowest two layers are held, as is the underside's ending of H. The top's reconstruction and cover were chosen, and weren't tested against others. For this record DFT relaxed all but the 64 held atoms of the slab's 160 (Ge₂Si₁₁₀H₃₄Cl₁₄), in a periodic cell of 15.37 by 15.37 Å at 90° (2.36 nm²) that is 25 Å high.", "dft": "Plane-wave PAW DFT in our DFT code, with a cutoff of 510 eV (around which the plane waves fade out), the single k-point (0.25, 0.25), Gaussian smearing of 0.02 eV and a dipole correction. Each gas is one molecule in a box, at the same cutoff. Structures were converged on r²SCAN+rVV10's own forces, to 0.03 eV/Å unless a doubt says otherwise, by our optimiser, in which a learned potential only chooses the next point. Each energy is then a single point with a search for lower electronic states, magnetic ones included. The values in HSE06-D3(BJ), rev-vdW-DF2, RPBE and ωB97M-V are such single points on r²SCAN+rVV10's structures, and not those methods' own minima or saddles. RPBE has no dispersion term, so can put a state that dispersion binds, as it does a large adsorbed molecule, far too high.", "search": "Paths were searched with the potential PET-MAD (PET-MAD-S 1.6, learned from r²SCAN without spin), with D3(BJ) added. From 3 choices of reacting atoms it relaxed 190 poses with the bonds half made, tried to climb from 3 of them to saddles, and drove the bonds from 20 other starts, and found 18 paths, repeats included. 2 of the lowest paths were then tried in DFT. The record gives one that runs downhill from the gas if there is one, and otherwise the lowest, preferring those without side reactions. Each saddle has a negative curvature in DFT, and was followed down on both sides. A lower path, or another reaction altogether, may exist.", "clusters": "A value “on a cluster” is the slab's in ωB97M-V, plus the named method's less ωB97M-V's on H14Ge2Si7, which is cut from each structure around the reacting atoms, with H on its 12 cut bonds. A gas is its own cluster. Those runs are our DFT code's, all-electron and scalar-relativistic, with the functionals in x2c-TZVPPall with added diffuse functions, and with no counterpoise correction. CCSD(T) is on restricted Hartree–Fock orbitals, with a frozen core and frozen natural orbitals, in x2c-TZVPPall, and MP2 adds the step to x2c-QZVPPall with diffuse functions, without extrapolating. Whatever the cluster leaves out, such as most of a molecule's binding by dispersion, stays the hybrid's. As a test of the cut, the change from r²SCAN+rVV10 to ωB97M-V in the barrier differs by 0.04 eV between cluster and slab, or 2% of that value.", "zero_point_terms": "They are harmonic, from the vibrations of 8 atoms at and around the reacting bonds, with all the others held. Each is for r²SCAN+rVV10's own states, and needn't suit a method whose value is between others.", "warnings": "The optimiser's points go through the program's interface for dynamics, which can warn of a trajectory's energy whenever the search jumps to an unrelated structure. A real change of electronic state at a given structure shows against its single point, and is then listed as a doubt."}, "known_errors": ["This sort of step missed our check against measurements. Against 6 measured barriers to the desorption of H₂ from Si, Ge and diamond, and of HCl and HBr from Ge, with zero-point terms added and the lowest of our mechanisms for each, r²SCAN+rVV10 was off by 0.33 eV on average (15% of their mean size), and too high in 4. On the same structures the error was 0.34 eV (15%) in HSE06-D3(BJ), 0.43 eV (19%) in rev-vdW-DF2, 0.49 eV (21%) in RPBE. Of 8 differences over 0.3 eV between those cases, r²SCAN+rVV10 had the right sign in 8, and was off by 0.63 eV (39%) on average. Most of the references rest on desorption peaks with an assumed prefactor, and are uncertain by about 15%. The largest misses, on diamond, are each for one mechanism. ", "In 94 random steps of this kind, a second search with two to four times the tries found a path more than 0.1 eV lower, or one with no barrier, in 6, where barriers averaged 1.0 eV. Six slower ones hadn't ended, and neither search can find a mechanism that wasn't among its routes.", "On our structures, mostly of non-metals, VASP's single points repeated 133 of r²SCAN+rVV10's barriers to 0.008 eV on average (1% of their mean size), and 159 reaction energies to 0.012 eV (1%). A finer k-mesh moved such values by under 0.01 eV on average (under 1%), and by 0.17 eV at most.", "Energies are electronic ones, extrapolated to no smearing, with no zero-point, thermal or entropy terms and no spin–orbit coupling. They hold for this slab and coverage, and the slab's size wasn't varied for this case."], "reacting_bonds": {"site_and_mechanism": "the two groups join and leave", "bonds_to_form": ["H159–H160"], "bonds_to_break": ["Ge11–H159", "Ge12–H160"], "pairs_that_the_search_drew_together": ["Ge12–H159"]}, "outcome": "One saddle was found on the path.", "values": [{"quantity": "barrier", "definition": "The energy of the saddle less that of the surface before the step.", "eV": {"r²SCAN+rVV10": 2.27, "CCSD(T) on a cluster": 2.53, "HSE06-D3(BJ)": 2.29, "rev-vdW-DF2": 2.03, "RPBE": 2.08, "ωB97M-V": 2.59}, "agreement": "The slab's 4 methods with dispersion span 0.56 eV, or 25% of r²SCAN+rVV10's value.", "zero_point_term_to_add_eV": {"r²SCAN+rVV10": -0.12}}, {"quantity": "reverse barrier", "definition": "The energy of the saddle less that of the path's end.", "eV": {"r²SCAN+rVV10": 0.81, "CCSD(T) on a cluster": 1.02, "HSE06-D3(BJ)": 0.9, "rev-vdW-DF2": 0.96, "RPBE": 1.02, "ωB97M-V": 1.06}, "agreement": "The slab's 4 methods with dispersion span 0.25 eV, or 31% of r²SCAN+rVV10's value.", "zero_point_term_to_add_eV": {"r²SCAN+rVV10": -0.03}}, {"quantity": "reaction energy", "definition": "The energy of the products apart less that of the surface before the step. It's negative where the step releases energy. The surface after is the lowest of 3 relaxed forms.", "eV": {"r²SCAN+rVV10": 1.56, "CCSD(T) on a cluster": 1.63, "HSE06-D3(BJ)": 1.55, "rev-vdW-DF2": 1.18, "RPBE": 1.02, "ωB97M-V": 1.7}, "agreement": "The slab's 4 methods with dispersion agree on the sign, and span 0.52 eV, or 33% of r²SCAN+rVV10's value. RPBE, without dispersion, has the same sign as r²SCAN+rVV10.", "zero_point_term_to_add_eV": {"r²SCAN+rVV10": -0.14}}, {"quantity": "reaction energy before anything leaves", "definition": "The energy of the path's end less that of the surface before the step.", "eV": {"r²SCAN+rVV10": 1.46, "CCSD(T) on a cluster": 1.52, "HSE06-D3(BJ)": 1.39, "rev-vdW-DF2": 1.07, "RPBE": 1.06, "ωB97M-V": 1.53}, "agreement": "The slab's 4 methods with dispersion agree on the sign, and span 0.46 eV, or 32% of r²SCAN+rVV10's value. RPBE, without dispersion, has the same sign as r²SCAN+rVV10.", "zero_point_term_to_add_eV": {"r²SCAN+rVV10": -0.09}}, {"quantity": "desorption energy of what leaves", "definition": "The energy of the products apart less that of the path's end. It includes the surface's relaxation afterwards, and no barrier to it was searched for.", "eV": {"r²SCAN+rVV10": 0.1, "CCSD(T) on a cluster": 0.11, "HSE06-D3(BJ)": 0.16, "rev-vdW-DF2": 0.11, "RPBE": -0.03, "ωB97M-V": 0.17}, "agreement": "The slab's 4 methods with dispersion agree on the sign, and span 0.07 eV.", "zero_point_term_to_add_eV": {"r²SCAN+rVV10": -0.06}}], "rate_constants": {"about": "log₁₀ of rates in s⁻¹ over one saddle at one site, by harmonic transition-state theory. Each takes its method's energies, and r²SCAN+rVV10's quantum vibrations of the atoms that the zero-point terms cover, with those under 50 cm⁻¹ raised to that. The spread is that of the methods with dispersion. It isn't the whole error, since tunnelling, other paths, anharmonic motion and the other atoms' entropy are left out. None is given where a barrier is too low for the theory, or from a molecule that the method binds by under 3kT. They haven't been checked against measurements, and aren't rates of growth or etching.", "tables": [{"of": "From the surface before the step over the saddle.", "rates": [{"celsius": 400, "log10_per_second": {"r²SCAN+rVV10": -2.8, "CCSD(T) on a cluster": -4.7, "HSE06-D3(BJ)": -2.9, "rev-vdW-DF2": -1.0, "RPBE": -1.3, "ωB97M-V": -5.2}, "spread_in_decades": 4.2}, {"celsius": 600, "log10_per_second": {"r²SCAN+rVV10": 1.0, "CCSD(T) on a cluster": -0.5, "HSE06-D3(BJ)": 0.9, "rev-vdW-DF2": 2.4, "RPBE": 2.1, "ωB97M-V": -0.8}, "spread_in_decades": 3.2}, {"celsius": 800, "log10_per_second": {"r²SCAN+rVV10": 3.4, "CCSD(T) on a cluster": 2.2, "HSE06-D3(BJ)": 3.3, "rev-vdW-DF2": 4.5, "RPBE": 4.3, "ωB97M-V": 1.9}, "spread_in_decades": 2.6}, {"celsius": 1000, "log10_per_second": {"r²SCAN+rVV10": 5.0, "CCSD(T) on a cluster": 4.0, "HSE06-D3(BJ)": 4.9, "rev-vdW-DF2": 6.0, "RPBE": 5.8, "ωB97M-V": 3.8}, "spread_in_decades": 2.2}]}]}, "states": {"about": "All of these are r²SCAN+rVV10's, unless a key names another method. An atom's number is its place in the cell, and a bonded neighbour is any atom within about 1.3 times the sum of the covalent radii, which at a saddle can be a mere contact. Energies count from the surface before the step, with any arriving gas far away. An imaginary wavenumber is from DFT's curvature along a direction that the optimiser's model gave, so its size is a lower limit. Stiff vibrations are the harmonic ones above 1300 cm⁻¹, of the atoms around the reacting bonds alone. Bader's charges are left out where their basins were doubtful, and on a slab with covalent bonds between like atoms, where their signs can mislead. Löwdin's are on another scale, and are too positive by the electrons that their orbitals miss, as their mean shows. A slab's gap and edges are those of the whole thin slab at its k-points, surface states and underside included, so they aren't the material's own. Those points omit Γ, so they can overstate even the slab's gap, and serve only to compare states. Where a molecule has no bound empty level, its LUMO is a state of its box. The dipole is the whole cell's, and is positive where its positive end is on top.", "in_order": [{"state": "the surface before the step", "is": "a minimum", "energy_eV": 0.0, "lengths_Å": {"H159–H160": 3.65, "Ge11–H159": 1.53, "Ge12–H160": 1.53, "Ge12–H159": 3.38}, "stiff_vibrations_per_cm": [2098, 2102], "bonded_neighbours_Å": {"Ge11": "H159 1.53, Si23 2.39, Si27 2.39, Ge12 2.49", "Ge12": "H160 1.53, Si24 2.39, Si28 2.39, Ge11 2.49", "H159": "Ge11 1.53", "H160": "Ge12 1.53"}, "loewdin_charges_e": {"Ge11": 0.07, "Ge12": 0.07, "H159": 0.01, "H160": 0.01, "mean of all atoms": 0.04}, "gap_eV": {"r²SCAN+rVV10": 1.85, "HSE06-D3(BJ)": 2.32}, "band_edges_from_the_vacuum_eV": {"r²SCAN+rVV10": {"highest_filled": -6.29, "lowest_empty": -4.43}, "HSE06-D3(BJ)": {"highest_filled": -6.62, "lowest_empty": -4.3}}, "dipole_e_Å": -1.07}, {"state": "the path's start", "is": "a minimum", "energy_eV": 0.0, "lengths_Å": {"H159–H160": 3.64, "Ge11–H159": 1.53, "Ge12–H160": 1.53, "Ge12–H159": 3.38}}, {"state": "the saddle", "is": "a saddle", "energy_eV": 2.27, "lengths_Å": {"H159–H160": 1.04, "Ge11–H159": 1.99, "Ge12–H160": 1.72, "Ge12–H159": 1.84}, "angles_deg": {"Ge11–H159–H160": 152, "Ge12–H160–H159": 79}, "imaginary_wavenumber_per_cm": 1171, "stiff_vibrations_per_cm": [1646], "bonded_neighbours_Å": {"Ge11": "Si27 2.44, Si23 2.44, Ge12 2.59", "Ge12": "H160 1.72, H159 1.84, Si28 2.38, Si24 2.38, Ge11 2.59", "H159": "Ge12 1.84", "H160": "Ge12 1.72"}, "loewdin_charges_e": {"Ge11": -0.16, "Ge12": 0.13, "H159": 0.15, "H160": 0.05, "mean of all atoms": 0.04}, "gap_eV": {"r²SCAN+rVV10": 1.71, "HSE06-D3(BJ)": 2.08}, "dipole_e_Å": -1.05}, {"state": "the path's end", "is": "a minimum", "energy_eV": 1.46, "lengths_Å": {"H159–H160": 0.75, "Ge11–H159": 3.71, "Ge12–H160": 2.66, "Ge12–H159": 2.59}, "stiff_vibrations_per_cm": [4288], "bonded_neighbours_Å": {"Ge11": "Si27 2.48, Si23 2.48, Ge12 2.51", "Ge12": "Si24 2.39, Si28 2.39, Ge11 2.51", "H159": "H160 0.75", "H160": "H159 0.75"}, "loewdin_charges_e": {"Ge11": -0.1, "Ge12": 0.21, "H159": 0.06, "H160": 0.06, "mean of all atoms": 0.04}, "gap_eV": {"r²SCAN+rVV10": 1.4, "HSE06-D3(BJ)": 1.83}, "dipole_e_Å": -1.05}, {"state": "the surface after the step", "is": "a minimum", "bonded_neighbours_Å": {"Ge11": "Si27 2.48, Si23 2.48, Ge12 2.49", "Ge12": "Si28 2.39, Si24 2.39, Ge11 2.49"}, "loewdin_charges_e": {"Ge11": -0.08, "Ge12": 0.21, "mean of all atoms": 0.04}, "gap_eV": {"r²SCAN+rVV10": 1.22, "HSE06-D3(BJ)": 1.66}, "band_edges_from_the_vacuum_eV": {"r²SCAN+rVV10": {"highest_filled": -6.21, "lowest_empty": -4.99}, "HSE06-D3(BJ)": {"highest_filled": -6.49, "lowest_empty": -4.82}}, "dipole_e_Å": -1.11}, {"state": "the leaving gas", "is": "a molecule of H₂", "lengths_Å": {"H159–H160": 0.74}, "stiff_vibrations_per_cm": [4433], "bonded_neighbours_Å": {"H159": "H160 0.74", "H160": "H159 0.74"}, "loewdin_charges_e": {"H159": 0.04, "H160": 0.04, "mean of all atoms": 0.04}, "homo_lumo_gap_eV": {"r²SCAN+rVV10": 10.91, "HSE06-D3(BJ)": 11.49}}]}, "structures": {"about": "Positions in Å of the reacting groups and the atoms that hold them, with the vacuum along +z. The slab is periodic in its plane, so two bonded atoms may be printed a cell apart. The minima and saddles are r²SCAN+rVV10's.", "the path's start": "Ge11 8.36 7.69 15.06; Ge12 10.85 7.69 15.06; Si23 7.79 5.76 13.76; Si24 11.43 5.76 13.76; Si27 7.79 9.62 13.76; Si28 11.43 9.62 13.76; H159 7.79 7.69 16.47; H160 11.43 7.69 16.47", "the saddle": "Ge11 8.17 7.69 15.30; Ge12 10.70 7.69 14.75; Si23 7.79 5.81 13.80; Si24 11.44 5.67 13.72; Si27 7.79 9.57 13.80; Si28 11.44 9.71 13.72; H159 9.86 7.69 16.38; H160 10.89 7.69 16.45", "the path's end": "Ge11 8.09 7.69 15.45; Ge12 10.48 7.69 14.70; Si23 7.79 5.85 13.82; Si24 11.44 5.72 13.75; Si27 7.79 9.53 13.82; Si28 11.44 9.66 13.75; H159 11.41 7.69 17.11; H160 12.10 7.71 16.82"}, "run_times": ["relaxations with the learned potential PET-MAD and D3(BJ) (160 atoms): 23 s on 8 vCPUs (Intel Xeon).", "search for the step's paths with the learned potential PET-MAD and D3(BJ) (160 atoms): 1,614 s on 16 vCPUs (Intel Xeon).", "r²SCAN+rVV10 relaxation in our DFT code, with the learned potential PET-MAD choosing the steps, 4 runs (158 to 160 atoms): 80 to 148 s each on 16 vCPUs (AMD EPYC, Intel Xeon).", "r²SCAN+rVV10 single point in our DFT code, with a search for lower electronic states, 8 runs (158 to 160 atoms): 126 to 878 s each on 16 vCPUs (AMD EPYC).", "r²SCAN+rVV10 search for saddles and their ends in our DFT code, with the learned potential PET-MAD choosing the steps (160 atoms): 748 s on 16 vCPUs (AMD EPYC).", "r²SCAN+rVV10 relaxation of a molecule in our DFT code, with the learned potential PET-MAD choosing the steps (2 atoms): 22 s on 8 vCPUs (Intel Xeon).", "r²SCAN+rVV10 single point of a molecule in our DFT code, with a search for lower electronic states (2 atoms): 40 s on 8 vCPUs (AMD EPYC).", "rev-vdW-DF2 single point of a molecule in our DFT code, with a search for lower electronic states (2 atoms): 16 s on 8 vCPUs (AMD EPYC).", "RPBE single point of a molecule in our DFT code, with a search for lower electronic states (2 atoms): 9 s on 8 vCPUs (AMD EPYC).", "HSE06-D3(BJ) single point of a molecule in our DFT code, with a search for lower electronic states (2 atoms): 16 s on 8 vCPUs (AMD EPYC).", "ωB97M-V single point of a molecule in our DFT code, with a search for lower electronic states (2 atoms): 48 s on 8 vCPUs (AMD EPYC).", "rev-vdW-DF2 single point in our DFT code, with a search for lower electronic states (160 atoms): 92 s on 16 vCPUs (AMD EPYC).", "RPBE single point in our DFT code, with a search for lower electronic states (160 atoms): 84 s on 16 vCPUs (AMD EPYC).", "HSE06-D3(BJ) single point in our DFT code, with a search for lower electronic states (160 atoms): 24 s on one H200.", "ωB97M-V single point in our DFT code, with a search for lower electronic states (160 atoms): 64 s on one H200.", "rev-vdW-DF2 single points on 3 structures in our DFT code, with a search for lower electronic states (160 atoms): 308 s on 16 vCPUs (AMD EPYC).", "RPBE single points on 3 structures in our DFT code, with a search for lower electronic states (160 atoms): 218 s on 16 vCPUs (AMD EPYC).", "HSE06-D3(BJ) single points on 3 structures in our DFT code, with a search for lower electronic states (160 atoms): 63 s on one H200.", "ωB97M-V single points on 3 structures in our DFT code, with a search for lower electronic states (160 atoms): 196 s on one H200.", "r²SCAN+rVV10 force constants by finite differences in our DFT code, 4 runs (158 to 160 atoms): 594 to 945 s each on 16 vCPUs (AMD EPYC, Intel Xeon).", "r²SCAN+rVV10 force constants by finite differences in our DFT code (2 atoms): 37 s on 8 vCPUs (AMD EPYC).", "single points of a molecule or a capped cluster in HSE06-D3(BJ), ωB97M-V, r²SCAN+rVV10, in a triple-zeta basis, in our DFT code, 5 runs (2 to 23 atoms): 6 to 46 s each on 8 vCPUs (AMD EPYC, Intel Xeon).", "CCSD(T) of a molecule or a capped cluster in a triple-zeta basis, with MP2 in a quadruple-zeta one, in our DFT code, 4 runs (21 to 23 atoms): 118 to 230 s each on 32 vCPUs (AMD EPYC, Intel Xeon).", "CCSD(T) of a molecule or a capped cluster in a triple-zeta basis, with MP2 in a quadruple-zeta one, in our DFT code (2 atoms): 4 s on 8 vCPUs (Intel Xeon)."]}